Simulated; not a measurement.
{"film": "amorphous In₂O₃", "defect": "none", "method": "Plane-wave PAW DFT in VASP 6.6.1, with the potentials In_d, Ga_d_GW, Zn, O and H, at 450 eV, in a periodic amorphous cell of about 72 metal atoms, made self-consistent at the one k-point (¼, ¼, ¼). Each run begins with a rough one in PBEsol, which in a charged cell gives a BRMIX warning, as it starts from neutral atoms. Every run is a single point at a structure that r²SCAN relaxed in our DFT code, in a cell that a learned potential had quenched. The O K edge is the absorption of X-rays by one O's 1s electron, in the dipole approximation, as the mean of three polarisations. The cell is made self-consistent, without spin, with a whole 1s electron or half of one taken from that O and from the cell, in the meta-GGA r²SCAN or LAK. With that density held, the empty levels are found at four special k-points. A line's energy is its level, plus the cost in total energy of the whole hole in the same functional, plus one constant for each method, which puts crystalline ZnO's highest peak at 537.6 eV, the median of seven published spectra, which span 1.1 eV. Lines are Gaussians, 1 eV wide at half height, and there are no vibrations or excitations of a second electron. Everything is for 528 to 548 eV. The edge is where the cross-section first reaches 0.25 Mb, the mean energy is weighted by it, and a peak is a maximum that stands out by 3% of the highest. An initial-state shift is the depth of r²SCAN's 1s level with no hole, less the mean in the perfect cell. The O were drawn at random. In, Ga and Zn count as bonded to O within 2.65, 2.35 and 2.5 Å, and to H within 2.45, 2.2 and 2.25, and H to O within 1.3.", "film's_making": "The film is modelled by 7 cubic, periodic and stoichiometric cells of 180 atoms, with no surface and no hydrogen of their own. A learned potential cooled each from a melt, at 30 K/ps from 1,900 to 700 K, at no pressure. Most compositions were cooled more slowly, but those like this one then tend to crystallise. 5 more of this film's cells were dropped for beginning to crystallise. r²SCAN relaxed the cells to zero pressure, though a cube keeps a shear stress of about 1 GPa, and aged them: it put a vacancy (neutral, and +2) or a proton at each O, or a hydride beside each metal atom, relaxed, undid that and relaxed again, and kept any form that was over 0.04 eV lower with no O–O or metal–metal bond. A wider search can still find lower ones. A sputtered or ALD film isn't made so, and its structure may differ.", "known_errors": "At three sites in r²SCAN with a whole hole, a 3×3×3 mesh in place of the four k-points changed the cross-section by 1% on average, and moved the edge and peaks by at most 0.1 eV, though a faint peak can come or go. No larger cell was tried, and no second code has repeated a spectrum.", "lab_check": "Six measured peaks of crystalline β-Ga₂O₃, In₂O₃ and Mg(OH)₂ were compared with our nearest ones. On the scale that we had fixed beforehand, from the highest peaks of ZnO and MgO, r²SCAN's with a whole hole were 1.0 eV off on average, or 30% of the peaks' spacing, which misses our bar of 15%. That matched different peaks of MgO, so after seeing the spectra we set the scale here on ZnO alone. On it the miss is 0.5 eV (15%) with a whole hole in either functional, which is no fresh test. Half a hole does as well on the oxides, but gives no separate first peak in the hydroxide. The heights weren't checked, and we found no measured spectrum of a film like these or of a defect.", "series": "O K edges: perfect cells of amorphous In₂O₃", "cell": {"name": "cell 5", "atoms": "In72 O108", "side_Å": 13.43, "film's_density_g/cm³": 6.77}, "atoms": [{"O": "atom 111", "neighbours_(and_how_many_O_each_metal_has)": "In at 2.00 Å (5 O), In at 2.07 Å (5 O), In at 2.12 Å (5 O)", "initial-state_shift_in_r²SCAN_eV": -0.2, "cross-section_in_Mb_at_every_0.5_eV_from_528_eV": {"r²SCAN, whole hole": "0.00 0.00 0.00 0.00 0.02 0.06 0.16 0.34 0.60 0.91 1.04 0.98 0.85 0.62 0.40 0.35 0.43 0.52 0.56 0.56 0.53 0.52 0.57 0.68 0.75 0.74 0.63 0.49 0.42 0.40 0.38 0.34 0.34 0.37 0.39 0.39 0.35 0.30 0.30 0.32 0.34"}, "peaks_in_eV_(and_Mb)": {"r²SCAN, whole hole": "533.0 (1.04), 537.2 (0.56), 540.1 (0.76), 545.2 (0.40)", "r²SCAN, half a hole": "533.7 (1.25), 536.8 (0.62), 540.3 (0.94), 544.9 (0.47)", "LAK, whole hole": "532.9 (1.00), 537.0 (0.55), 540.1 (0.72), 545.2 (0.38)"}, "edge_eV": {"r²SCAN, whole hole": 531.26, "r²SCAN, half a hole": 531.19, "LAK, whole hole": 531.14}, "mean_energy_eV": {"r²SCAN, whole hole": 538.39, "r²SCAN, half a hole": 538.51, "LAK, whole hole": 538.32}}, {"O": "atom 141", "neighbours_(and_how_many_O_each_metal_has)": "In at 2.11 Å (6 O), In at 2.11 Å (6 O), In at 2.27 Å (6 O), In at 2.64 Å (6 O)", "initial-state_shift_in_r²SCAN_eV": 0.01, "cross-section_in_Mb_at_every_0.5_eV_from_528_eV": {"r²SCAN, whole hole": "0.00 0.00 0.00 0.01 0.03 0.08 0.18 0.42 0.81 1.13 1.18 0.95 0.61 0.41 0.43 0.56 0.56 0.51 0.51 0.50 0.50 0.57 0.67 0.73 0.73 0.61 0.46 0.34 0.28 0.28 0.31 0.32 0.30 0.27 0.26 0.29 0.35 0.39 0.40 0.45 0.50"}, "peaks_in_eV_(and_Mb)": {"r²SCAN, whole hole": "532.8 (1.20), 535.7 (0.58), 539.7 (0.74), 543.5 (0.32)", "r²SCAN, half a hole": "533.1 (1.37), 535.5 (0.67), 539.7 (0.89)", "LAK, whole hole": "532.8 (1.17), 535.6 (0.55), 539.7 (0.70), 543.5 (0.33)"}, "edge_eV": {"r²SCAN, whole hole": 531.2, "r²SCAN, half a hole": 530.99, "LAK, whole hole": 531.15}, "mean_energy_eV": {"r²SCAN, whole hole": 538.13, "r²SCAN, half a hole": 538.07, "LAK, whole hole": 538.11}}, {"O": "atom 142", "neighbours_(and_how_many_O_each_metal_has)": "In at 2.01 Å (6 O), In at 2.10 Å (5 O), In at 2.14 Å (6 O)", "initial-state_shift_in_r²SCAN_eV": -0.23, "cross-section_in_Mb_at_every_0.5_eV_from_528_eV": {"r²SCAN, whole hole": "0.00 0.00 0.00 0.00 0.02 0.06 0.13 0.26 0.43 0.59 0.76 0.93 0.90 0.67 0.58 0.70 0.82 0.80 0.70 0.64 0.63 0.65 0.64 0.63 0.57 0.54 0.51 0.48 0.42 0.35 0.30 0.29 0.28 0.26 0.24 0.24 0.27 0.31 0.32 0.33 0.37"}, "peaks_in_eV_(and_Mb)": {"r²SCAN, whole hole": "533.7 (0.95), 536.2 (0.83)", "r²SCAN, half a hole": "533.6 (1.02), 536.1 (0.91)", "LAK, whole hole": "533.7 (0.95), 536.0 (0.80)"}, "edge_eV": {"r²SCAN, whole hole": 531.46, "r²SCAN, half a hole": 531.37, "LAK, whole hole": 531.43}, "mean_energy_eV": {"r²SCAN, whole hole": 538.19, "r²SCAN, half a hole": 538.34, "LAK, whole hole": 538.15}}, {"O": "atom 151", "neighbours_(and_how_many_O_each_metal_has)": "In at 2.13 Å (5 O), In at 2.13 Å (5 O), In at 2.26 Å (6 O), In at 2.27 Å (6 O)", "initial-state_shift_in_r²SCAN_eV": 0.55, "cross-section_in_Mb_at_every_0.5_eV_from_528_eV": {"r²SCAN, whole hole": "0.00 0.00 0.00 0.00 0.00 0.01 0.04 0.14 0.33 0.71 1.14 1.31 1.11 0.74 0.63 0.69 0.65 0.61 0.70 0.72 0.65 0.59 0.52 0.47 0.46 0.44 0.42 0.41 0.40 0.39 0.36 0.30 0.26 0.26 0.29 0.34 0.37 0.41 0.44 0.44 0.45"}, "peaks_in_eV_(and_Mb)": {"r²SCAN, whole hole": "533.5 (1.31), 535.6 (0.69), 537.3 (0.73)", "r²SCAN, half a hole": "533.6 (1.32), 537.1 (0.89)", "LAK, whole hole": "533.4 (1.28), 535.5 (0.69), 537.3 (0.67)"}, "edge_eV": {"r²SCAN, whole hole": 531.83, "r²SCAN, half a hole": 531.67, "LAK, whole hole": 531.78}, "mean_energy_eV": {"r²SCAN, whole hole": 538.29, "r²SCAN, half a hole": 538.36, "LAK, whole hole": 538.29}}, {"O": "atom 78", "neighbours_(and_how_many_O_each_metal_has)": "In at 2.07 Å (5 O), In at 2.15 Å (5 O), In at 2.21 Å (6 O), In at 2.30 Å (6 O)", "initial-state_shift_in_r²SCAN_eV": 0.23, "cross-section_in_Mb_at_every_0.5_eV_from_528_eV": {"r²SCAN, whole hole": "0.00 0.00 0.00 0.00 0.02 0.07 0.15 0.30 0.54 0.83 0.97 0.90 0.79 0.70 0.58 0.46 0.45 0.48 0.52 0.61 0.62 0.59 0.62 0.62 0.62 0.64 0.64 0.56 0.48 0.48 0.48 0.42 0.38 0.37 0.35 0.34 0.34 0.34 0.33 0.34 0.36"}, "peaks_in_eV_(and_Mb)": {"r²SCAN, whole hole": "533.0 (0.97), 537.8 (0.63), 540.8 (0.65)", "r²SCAN, half a hole": "533.2 (1.03), 540.5 (0.81)", "LAK, whole hole": "532.9 (0.92), 537.8 (0.59), 540.8 (0.63)"}, "edge_eV": {"r²SCAN, whole hole": 531.36, "r²SCAN, half a hole": 531.13, "LAK, whole hole": 531.32}, "mean_energy_eV": {"r²SCAN, whole hole": 538.52, "r²SCAN, half a hole": 538.57, "LAK, whole hole": 538.51}}, {"O": "atom 176", "neighbours_(and_how_many_O_each_metal_has)": "In at 2.14 Å (6 O), In at 2.16 Å (6 O), In at 2.16 Å (6 O), In at 2.20 Å (6 O)", "initial-state_shift_in_r²SCAN_eV": 0.34, "cross-section_in_Mb_at_every_0.5_eV_from_528_eV": {"r²SCAN, whole hole": "0.00 0.00 0.00 0.00 0.00 0.01 0.04 0.10 0.20 0.38 0.69 1.16 1.42 1.20 0.78 0.51 0.48 0.55 0.55 0.59 0.69 0.74 0.83 0.93 0.85 0.71 0.59 0.49 0.40 0.32 0.27 0.26 0.24 0.20 0.19 0.20 0.22 0.23 0.24 0.27 0.29"}, "peaks_in_eV_(and_Mb)": {"r²SCAN, whole hole": "534.0 (1.42), 539.5 (0.93)", "r²SCAN, half a hole": "534.2 (1.49), 539.5 (1.16)", "LAK, whole hole": "534.0 (1.38), 539.5 (0.87)"}, "edge_eV": {"r²SCAN, whole hole": 532.16, "r²SCAN, half a hole": 532.09, "LAK, whole hole": 532.16}, "mean_energy_eV": {"r²SCAN, whole hole": 538.1, "r²SCAN, half a hole": 538.32, "LAK, whole hole": 538.1}}, {"O": "atom 120", "neighbours_(and_how_many_O_each_metal_has)": "In at 2.12 Å (6 O), In at 2.15 Å (6 O), In at 2.21 Å (6 O)", "initial-state_shift_in_r²SCAN_eV": 0.03, "cross-section_in_Mb_at_every_0.5_eV_from_528_eV": {"r²SCAN, whole hole": "0.00 0.00 0.00 0.00 0.02 0.05 0.13 0.29 0.54 0.86 1.19 1.25 0.94 0.58 0.50 0.56 0.57 0.61 0.68 0.70 0.68 0.65 0.59 0.52 0.47 0.45 0.45 0.43 0.42 0.40 0.35 0.28 0.22 0.20 0.22 0.24 0.26 0.29 0.31 0.33 0.36"}, "peaks_in_eV_(and_Mb)": {"r²SCAN, whole hole": "533.3 (1.28), 537.4 (0.70)", "r²SCAN, half a hole": "533.4 (1.38), 537.8 (0.88)", "LAK, whole hole": "533.3 (1.25), 537.5 (0.68)"}, "edge_eV": {"r²SCAN, whole hole": 531.4, "r²SCAN, half a hole": 531.21, "LAK, whole hole": 531.41}, "mean_energy_eV": {"r²SCAN, whole hole": 537.84, "r²SCAN, half a hole": 537.91, "LAK, whole hole": 537.83}}, {"O": "atom 153", "neighbours_(and_how_many_O_each_metal_has)": "In at 2.17 Å (6 O), In at 2.18 Å (6 O), In at 2.29 Å (6 O), In at 2.37 Å (6 O)", "initial-state_shift_in_r²SCAN_eV": -0.45, "cross-section_in_Mb_at_every_0.5_eV_from_528_eV": {"r²SCAN, whole hole": "0.00 0.00 0.00 0.01 0.05 0.11 0.23 0.40 0.63 0.90 1.01 0.82 0.53 0.40 0.47 0.56 0.60 0.65 0.76 0.91 0.89 0.79 0.74 0.68 0.58 0.46 0.38 0.34 0.31 0.29 0.27 0.27 0.28 0.29 0.29 0.28 0.29 0.32 0.35 0.39 0.40"}, "peaks_in_eV_(and_Mb)": {"r²SCAN, whole hole": "532.9 (1.02), 537.7 (0.93)", "r²SCAN, half a hole": "532.9 (1.08), 537.4 (1.08)", "LAK, whole hole": "532.9 (0.98), 537.6 (0.90)"}, "edge_eV": {"r²SCAN, whole hole": 531.06, "r²SCAN, half a hole": 530.79, "LAK, whole hole": 531.04}, "mean_energy_eV": {"r²SCAN, whole hole": 538.07, "r²SCAN, half a hole": 538.08, "LAK, whole hole": 538.07}}], "mean_spectrum_of_those_atoms": {"cross-section_in_Mb_at_every_0.5_eV_from_528_eV": {"r²SCAN, whole hole": "0.00 0.00 0.00 0.00 0.02 0.06 0.13 0.28 0.51 0.79 1.00 1.04 0.89 0.67 0.54 0.55 0.57 0.59 0.62 0.65 0.65 0.64 0.65 0.66 0.63 0.57 0.51 0.44 0.39 0.36 0.34 0.31 0.29 0.28 0.28 0.29 0.31 0.32 0.34 0.36 0.38", "r²SCAN, half a hole": "0.00 0.00 0.00 0.02 0.05 0.10 0.19 0.32 0.52 0.77 1.02 1.13 1.01 0.81 0.68 0.65 0.66 0.69 0.74 0.77 0.76 0.77 0.81 0.81 0.78 0.73 0.65 0.57 0.51 0.46 0.41 0.36 0.34 0.33 0.33 0.34 0.35 0.35 0.37 0.39 0.42", "LAK, whole hole": "0.00 0.00 0.00 0.01 0.02 0.06 0.15 0.30 0.53 0.79 0.97 1.00 0.87 0.67 0.56 0.55 0.56 0.56 0.59 0.62 0.62 0.60 0.61 0.62 0.60 0.55 0.49 0.44 0.39 0.36 0.34 0.31 0.29 0.27 0.27 0.29 0.31 0.32 0.34 0.36 0.38"}, "peaks_in_eV_(and_Mb)": {"r²SCAN, whole hole": "533.3 (1.05), 539.4 (0.66)", "r²SCAN, half a hole": "533.5 (1.13), 539.3 (0.82)", "LAK, whole hole": "533.3 (1.01), 537.6 (0.63)"}, "edge_eV": {"r²SCAN, whole hole": 531.42, "r²SCAN, half a hole": 531.24, "LAK, whole hole": 531.37}, "mean_energy_eV": {"r²SCAN, whole hole": 538.19, "r²SCAN, half a hole": 538.27, "LAK, whole hole": 538.17}}, "run_times": ["r²SCAN ground state, with core levels and field gradients, in VASP (180 atoms): 911 s on 16 vCPUs (AMD EPYC).", "r²SCAN single point with a core hole, and its absorption at that density, in VASP, 8 runs (180 atoms): 1,507 to 2,066 s each on 16 vCPUs (AMD EPYC, Intel Xeon).", "r²SCAN single point with half a core hole, and its absorption at that density, in VASP, 8 runs (180 atoms): 1,498 to 3,696 s each on 16 vCPUs (AMD EPYC, Intel Xeon).", "LAK single point with a core hole, and its absorption at that density, in VASP, 8 runs (180 atoms): 1,807 to 2,448 s each on 16 vCPUs (AMD EPYC, Intel Xeon).", "LAK ground state, with core levels and field gradients, in VASP (180 atoms): 540 s on 16 vCPUs (Intel Xeon)."]}